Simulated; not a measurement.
{"formula": "K2TiHF7", "space_group": "P2_1/m", "property": "refractive index and optical absorption", "method": {"name": "r²SCAN by independent particles, moved to HSE06's gap, without excitons, local fields, phonons or spin–orbit coupling", "program": "dft", "known_error": "In our tests on 54 crystals with direct gaps over 1.2 eV, it missed the refractive index measured below the gap by 3% on average, while Abbe numbers were about a quarter too high, and absorption near the edge was often only half the measured."}, "notes": ["The onsets share the error of HSE06's gap. We have no test on such crystals, and in our tests on other compounds of early transition metals HSE06 was usually wider than the measured gap, mostly an edge of absorption, by 0.4 to 1.0 eV.", "Coordinates of k are in the reciprocal axes of the conventional cell.", "The remaining notes are on the crystal's structure and ground state.", "The gap of a halide in r²SCAN is typically 25 to 35% too narrow, by our tests."], "values": {"refractive_index_at_long_wavelengths": 1.46, "electronic_permittivity": 2.14, "refractive_index_at_589_nm": 1.47, "refractive_index_at_589_nm_by_polarisation": {"along c": 1.46, "along b": 1.47, "perpendicular to the bc plane": 1.49}, "birefringence_at_long_wavelengths": 0.03, "birefringence_at_589_nm": 0.032, "abbe_number": 60, "onset_of_direct_absorption_at_1_per_μm_eV": 7.25, "onset_above_band_gap_eV": 0.03, "onset_of_direct_absorption_at_10_per_μm_eV": 7.32, "direct_absorption_at_589_nm_per_μm": 0, "efficiency_of_an_ideal_solar_cell_0.5_μm_thick_by_direct_absorption_percent": 0.0}, "structure": {"cell": {"a": 6.247, "b": 5.897, "c": 8.795, "beta": 99.77}, "sites": [["K", "2e", 0.1785, 0.25, 0.166], ["K", "2e", 0.7658, 0.25, 0.5098], ["Ti", "2e", 0.3046, 0.25, 0.7137], ["H", "2e", 0.656, 0.25, 0.957], ["F", "2e", 0.2138, 0.25, 0.4993], ["F", "2e", 0.4091, 0.25, 0.93], ["F", "2e", 0.8097, 0.25, 0.9565], ["F", "4f", 0.0989, 0.027, 0.727], ["F", "4f", 0.4908, 0.5267, 0.312]], "relaxed_in": "r²SCAN", "starting_structure": "a calculated one from the Materials Project"}, "ground_state": {"method": "r²SCAN", "program": "dft", "energy_above_hull_meV_per_atom": 0, "magnetic_order": "none"}, "notes_on_the_results": {"notes": ["Every transition is moved up by 1.68 eV, which makes the least direct gap 7.22 eV, as in HSE06. That is also its band gap.", "The transition across r²SCAN's least direct gap, at the zone-boundary point k = (0, 0, 0.5), is weak: its Kane energy 2|p|²/m is 0.03 eV, as a mean over polarisations. Several states lie at each end, and the Kane energy is summed over those at one end. The first transition at that point whose mean Kane energy is 1 eV or more lies 0.50 eV higher.", "The polarisations' onsets lie close together: their spread, from where one reaches 1 per μm to where all do, is 0.05 eV.", "Up to 14 eV, the mean ε₂, smoothed, has peaks of 4.3 at 7.9 eV, 1.1 at 8.8 eV, 2.9 at 10.5 eV and 3.1 at 11.5 eV."]}, "run_times": {"this_property": ["HSE06 single point with band energies (22 atoms, 18 k-points, bands at 8 k-points): 30 s on 16 vCPUs (AMD EPYC).", "r²SCAN single point with independent-particle optics, 2 runs (22 atoms, 60 k-points): 31 s (1 k-point for the optics, 57 empty bands) and 8.2 min (83 empty bands) on 4 vCPUs (AMD EPYC).", "Together these used 43 vCPU-minutes."]}}